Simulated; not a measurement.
{"formula": "GaAl3O6", "space_group": "R-3", "property": "a calculation that gave no result", "of": {"calculation": "a search for hops in a learned potential", "settings": {"ion": "Al", "by": "interstitial"}}, "method": {"name": "a search for hops in a learned potential, for the crystal as relaxed in r²SCAN", "program": "UPET 0.3.1, and the DFT code"}, "notes": ["The remaining notes are on the crystal's structure and ground state.", "The gap in r²SCAN is typically 20 to 30% too narrow, by our tests."], "structure": {"cell": {"a": 4.816, "c": 26.233}, "sites": [["Ga", "6c", 0, 0, 0.0722], ["Al", "6c", 0, 0, 0.1751], ["Al", "6c", 0, 0, 0.3246], ["Al", "6c", 0, 0, 0.4272], ["O", "18f", 0.0011, 0.3114, 0.1259], ["O", "18f", 0.0115, 0.7051, 0.3746]], "relaxed_in": "r²SCAN", "starting_structure": "an ordered model of a disordered alloy, made by putting other elements into a structure from the Materials Project or the Crystallography Open Database and relaxing it with the learned potential PET-OMat"}, "ground_state": {"method": "r²SCAN", "program": "dft", "energy_above_hull_meV_per_atom": 13, "magnetic_order": "none"}, "notes_on_the_results": {"notes": ["No barrier is given for interstitial Al, since the search in the learned potential failed to reach the saddle of a hop that may decide the barrier, and a second search, in PET-OMat, gave no sound path either. So DFT had no sound path to calculate. The search ran in the learned potential PET-MAD, in a supercell of 80 atoms that repeats every 9.6 Å, with the crystal's lattice held. The interstitial and its saddles were then relaxed again in a cell of 320 atoms (14.2 Å), whose energies are given. The potential has no notion of charge. The interstitial can rest in several forms. Form A is at (0.33, 0.67, 0.17), with 6 O at 1.86 Å and 2 Al at 2.31 Å. Form B, which is 0.11 eV higher, is at (0.00, 0.00, 0.25), with 6 O at 1.87 Å and 2 Al at 2.34 Å. Form C, which is 1.05 eV higher, is at (0.00, 0.00, 0.00), with 6 O at 1.89 Å and 2 Ga at 2.33 Å. Form D, which is 1.46 eV higher, is at (0.38, 0.29, 0.28), with 4 O at 1.74 to 1.89 Å and 1 Ga at 2.10 Å. Energies are counted from the interstitial's lowest form. The interstitial's lowest hops are one from form B to form D, of 1.80 Å, with its saddle at 3.07 eV (2.07 in the smaller cell); one from form C to form D, of 3.86 Å, at 3.12 eV (2.07 in the smaller cell); one from form A to form B, in which 2 atoms move together, by 2.79 and 1.94 Å, at 3.25 eV; one from form B to form D, in which 2 atoms move together, by 3.33 and 1.94 Å, at 3.76 eV; one from form B to form D, of 3.28 Å, at 3.91 eV (2.07 in the smaller cell). Of 38 candidate hops, 12 were followed to a saddle. As the potential relaxes them, without DFT, the hops that it followed to a saddle cross the crystal in the ab plane at 3.12 eV, which is at best an upper limit. That figure doesn't count as a value. Halfway along, and roughly relaxed by the potential in the smaller cell, 2 hops whose saddles weren't reached lie at 1.46 eV and 1.58 eV. The search broke down there, so that is no result. Their bands had their highest images at 54.65 eV and 3.65 eV when given up, which is no result either. The search was then repeated with PET-OMat as the potential. As the potential relaxes them, without DFT, the hops that it followed to a saddle cross the crystal in the ab plane at 1.53 eV, which fails a check and may be far off. That figure doesn't count as a value. Halfway along, and roughly relaxed by the potential in the smaller cell, one hop whose saddle wasn't reached lies at 1.58 eV. The search broke down there, so that is no result. Its band had its highest image at 80.80 eV when given up, which is no result either. Every barrier, place, length and energy here, but the perfect crystal's, comes from structures that the learned potential relaxed and DFT didn't. Fixed settings of the search for hops, unless a run says otherwise: BFGS relaxes the defect's forms to 0.015 eV/Å or for 150 steps, whichever comes first. A band starts with 5 to 9 images between its ends, and has springs of 1 eV/Å² and the improved tangent. FIRE moves it to 0.3 eV/Å or for 25 steps, and then, with its top image climbing and looser limits for the others, to 0.04 eV/Å or for 80 steps. A band that passes a resting place is split there. A top image that hasn't settled is then moved on its own, by BFGS. A hop is given up if its ends relax to other places, if over 0.12 eV/Å is left on its top image, or if an atom jumps over 2.2 Å between images. In a larger cell BFGS relaxes each form and saddle to 0.01 eV/Å or for 110 steps, with a saddle kept from moving along its band. Any band still running 120 minutes into the search is stopped, and so is any relaxation at 180 minutes. Within one search, any second potential only recalculates the energies, with no atom moved, and its figures aren't given here.", "In hindsight, the atoms don't move in step in the hops whose moves are 2.79 and 1.94 Å; and 3.33 and 1.94 Å, though they're said to move together. At the top of each path, at least one of them has under a third of the fastest one's pace, for the length of its move."]}, "run_times": {"this_calculation": ["The learned potential PET-MAD, relaxations and nudged elastic bands for an interstitial's hops (81 atoms, at least 12 paths, minima and saddles relaxed again with 321 atoms): 2.1 h on 16 vCPUs (Intel Xeon).", "The learned potential PET-OMat, relaxations and nudged elastic bands for an interstitial's hops (81 atoms, at least 18 paths, minima and saddles relaxed again with 321 atoms): 71 min on 16 vCPUs (Intel Xeon).", "Together these used 53 vCPU-hours."]}}